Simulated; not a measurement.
{"formula": "Pr(HF)(BF4)2F", "space_group": "P2_1/m", "property": "refractive index and optical absorption", "method": {"name": "r²SCAN by independent particles, moved to HSE06's gap, without excitons, local fields, phonons or spin–orbit coupling", "program": "our DFT code"}, "notes": ["The 4f electrons of Pr are held in the core, so every transition from or to them is missing, and the real crystal can absorb light below these onsets.", "The onsets rest on HSE06's gap, which is too narrow in such halides, and leave out excitons, which lower a real edge and so take back part of that error. In our tests on five, that gap lay from 1.5 eV under the measured edge of absorption to 0.3 above it.", "Coordinates of k are in the reciprocal axes of the conventional cell.", "The remaining notes are on the crystal's structure and ground state.", "Pr is calculated as trivalent, with its 4f electrons held in the core, so their moment and levels are left out. Its PAW file is pslibrary's, regenerated with an added f projector that was set by agreement with VASP.", "Pr's filled 4f level can really lie above the anions' bands, and narrow the gap greatly.", "The gap in r²SCAN is usually too narrow, unless a real 4f level lies inside it."], "structure": {"cell": {"a": 7.192, "b": 5.928, "c": 8.756, "beta": 112.88}, "sites": [["Pr", "2e", 0.2357, 0.25, 0.1582], ["B", "2e", 0.4219, 0.25, 0.8107], ["B", "2e", 0.739, 0.25, 0.5493], ["H", "2e", 0.9453, 0.25, 0.3636], ["F", "2a", 0, 0, 0], ["F", "2e", 0.2809, 0.25, 0.8868], ["F", "2e", 0.33, 0.25, 0.6428], ["F", "2e", 0.5757, 0.25, 0.3959], ["F", "2e", 0.9192, 0.25, 0.525], ["F", "2e", 0.9522, 0.25, 0.2561], ["F", "4f", 0.2695, 0.5575, 0.3605], ["F", "4f", 0.4527, 0.5573, 0.1322]], "relaxed_in": "r²SCAN", "starting_structure": "a calculated one from the Materials Project"}, "values": {"refractive_index_at_long_wavelengths": 1.39, "electronic_permittivity": 1.94, "refractive_index_at_589_nm": 1.4, "birefringence_at_long_wavelengths": 0.009, "birefringence_at_589_nm": 0.009, "abbe_number": 120, "onset_of_direct_absorption_at_1_per_μm_eV": 10.17, "onset_above_band_gap_eV": 0.18, "onset_of_direct_absorption_at_10_per_μm_eV": 10.5, "direct_absorption_at_589_nm_per_μm": 0, "efficiency_of_an_ideal_solar_cell_0.5_μm_thick_by_direct_absorption_percent": 0.0}, "ground_state": {"method": "r²SCAN", "program": "our DFT code", "energy_above_hull_meV_per_atom": 0, "magnetic_order_without_4f_moments": "none"}, "notes_on_the_results": {"notes": ["Every transition is moved up by 1.47 eV, which makes the least direct gap 9.98 eV, as in HSE06. That is also its band gap.", "The transition across r²SCAN's least direct gap, at the zone-boundary point k = (0, 0, 0.5), is weak: its Kane energy 2|p|²/m is 0.03 eV, as a mean over polarisations. The first transition at that point whose mean Kane energy is 1 eV or more lies 1.02 eV higher.", "Some polarisation reaches 1 per μm at 10.14 eV, and at 10.42 eV all of them do, a spread of 0.28 eV. The first polarisation lies along b and the last along a, 90° apart.", "Up to 17 eV, the mean ε₂, smoothed, has peaks of 2.3 at 12.4 eV and 1.1 at 15.6 eV."], "on_the_method": {"known_error": "We have no test with 4f electrons held in the core, and in our tests on 54 other crystals with direct gaps over 1.2 eV, it missed the refractive index measured below the gap by 3% on average."}}, "run_times": {"this_property": ["Our DFT code, HSE06 single point with band energies (28 atoms, 24 k-points, bands at 4 k-points): 1.9 min on 16 vCPUs (AMD EPYC).", "Our DFT code, r²SCAN single point with independent-particle optics, 2 runs (28 atoms, 60 k-points): 17 s (1 k-point for the optics, 78 empty bands) and 2.4 min (108 empty bands) on 16 vCPUs (AMD EPYC).", "Together these used 73 vCPU-minutes."]}}